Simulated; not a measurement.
{"formula": "C9H20N4", "space_group": "Cmc2_1", "property": "electric field gradients and quadrupole couplings", "method": {"name": "r²SCAN+rVV10", "program": "dft", "known_error": "In our tests on 74 crystals, 83 quadrupole couplings of various elements lay typically 10% from the measured ones, and within 25% four times in five, though small ones can be far off."}, "notes": ["The gradients are for atoms at rest. Vzz is the tensor's principal value of largest size. A coupling is the size of eQVzz/h, for the isotope's tabulated quadrupole moment Q (Stone, IAEA, INDC(NDS)-0833, 2021). A site's number counts its element's sites in the structure's order.", "Our tests had no ²H, and no ¹⁴N in a molecule. Where water or a CH₃, NH₃ or NH₄ group turns, a measured coupling is an average, and can be far smaller.", "The remaining notes are on the crystal's structure and ground state.", "r²SCAN makes azides too stable beside N₂. So an azide can seem stable though the real one would release energy by giving off N₂.", "In a crystal of molecules, the gap in r²SCAN+rVV10 was typically 35 to 45% narrower than by G₀W₀ in our tests."], "caution": "Some of these results are doubtful; see the notes after them.", "values": {"sites": {"C1": {"Vzz_1e21_V_per_m2": -0.55, "asymmetry": 0.59}, "C2": {"Vzz_1e21_V_per_m2": 0.6, "asymmetry": 0.96}, "C3": {"Vzz_1e21_V_per_m2": 3.66, "asymmetry": 0.03}, "C4": {"Vzz_1e21_V_per_m2": 0.99, "asymmetry": 0.53}, "C5": {"Vzz_1e21_V_per_m2": 0.86, "asymmetry": 0.15}, "H1": {"Vzz_1e21_V_per_m2": 2.74, "asymmetry": 0.02, "isotope": "2H", "quadrupole_coupling_size_MHz": 0.189, "highest_NQR_line_MHz": 0.143}, "H2": {"Vzz_1e21_V_per_m2": 2.71, "asymmetry": 0.01, "isotope": "2H", "quadrupole_coupling_size_MHz": 0.188, "highest_NQR_line_MHz": 0.141}, "H3": {"Vzz_1e21_V_per_m2": 2.41, "asymmetry": 0.06, "isotope": "2H", "quadrupole_coupling_size_MHz": 0.166, "highest_NQR_line_MHz": 0.127}, "H4": {"Vzz_1e21_V_per_m2": 2.19, "asymmetry": 0.04, "isotope": "2H", "quadrupole_coupling_size_MHz": 0.152, "highest_NQR_line_MHz": 0.115}, "H5": {"Vzz_1e21_V_per_m2": 2.76, "asymmetry": 0.03, "isotope": "2H", "quadrupole_coupling_size_MHz": 0.191, "highest_NQR_line_MHz": 0.144}, "H6": {"Vzz_1e21_V_per_m2": 2.68, "asymmetry": 0.03, "isotope": "2H", "quadrupole_coupling_size_MHz": 0.185, "highest_NQR_line_MHz": 0.14}, "H7": {"Vzz_1e21_V_per_m2": 2.81, "asymmetry": 0.03, "isotope": "2H", "quadrupole_coupling_size_MHz": 0.194, "highest_NQR_line_MHz": 0.147}, "H8": {"Vzz_1e21_V_per_m2": 2.82, "asymmetry": 0.04, "isotope": "2H", "quadrupole_coupling_size_MHz": 0.195, "highest_NQR_line_MHz": 0.148}, "H9": {"Vzz_1e21_V_per_m2": 2.78, "asymmetry": 0.03, "isotope": "2H", "quadrupole_coupling_size_MHz": 0.192, "highest_NQR_line_MHz": 0.146}, "H10": {"Vzz_1e21_V_per_m2": 2.75, "asymmetry": 0.03, "isotope": "2H", "quadrupole_coupling_size_MHz": 0.19, "highest_NQR_line_MHz": 0.144}, "H11": {"Vzz_1e21_V_per_m2": 2.72, "asymmetry": 0.04, "isotope": "2H", "quadrupole_coupling_size_MHz": 0.188, "highest_NQR_line_MHz": 0.143}, "H12": {"Vzz_1e21_V_per_m2": 2.77, "asymmetry": 0.03, "isotope": "2H", "quadrupole_coupling_size_MHz": 0.191, "highest_NQR_line_MHz": 0.145}, "N1": {"Vzz_1e21_V_per_m2": 3.94, "asymmetry": 0.24, "Vzz_axis": "towards a neighbouring N", "isotope": "14N", "quadrupole_coupling_size_MHz": 1.95, "highest_NQR_line_MHz": 1.58}, "N2": {"Vzz_1e21_V_per_m2": -1.19, "asymmetry": 0.27, "Vzz_axis": "towards a neighbouring N", "isotope": "14N", "quadrupole_coupling_size_MHz": 0.588, "highest_NQR_line_MHz": 0.481}, "N3": {"Vzz_1e21_V_per_m2": 4.19, "asymmetry": 0.17, "Vzz_axis": "towards a neighbouring N", "isotope": "14N", "quadrupole_coupling_size_MHz": 2.07, "highest_NQR_line_MHz": 1.64}, "N4": {"Vzz_1e21_V_per_m2": 2.13, "asymmetry": 0.9, "Vzz_axis": "along a", "isotope": "14N", "quadrupole_coupling_size_MHz": 1.06, "highest_NQR_line_MHz": 1.03}}}, "structure": {"cell": {"a": 9.436, "b": 11.067, "c": 9.773}, "sites": [["C", "4a", 0, 0.153, 0], ["C", "8b", 0.1324, 0.198, 0.0737], ["C", "8b", 0.1397, 0.3357, 0.0834], ["C", "8b", 0.1689, 0.3954, 0.9457], ["C", "8b", 0.2528, 0.3752, 0.1856], ["H", "4a", 0, 0.0541, -0.002], ["H", "4a", 0, 0.1824, 0.893], ["H", "4a", 0, 0.3505, 0.2456], ["H", "4a", 0, 0.4738, 0.144], ["H", "8b", 0.1062, 0.3594, 0.8617], ["H", "8b", 0.1338, 0.1612, 0.1778], ["H", "8b", 0.1514, 0.4928, 0.9514], ["H", "8b", 0.1436, 0.1549, 0.6498], ["H", "8b", 0.2289, 0.1669, 0.0232], ["H", "8b", 0.2336, 0.3355, 0.2861], ["H", "8b", 0.2195, 0.1199, 0.4212], ["H", "8b", 0.2458, 0.0264, 0.6951], ["N", "4a", 0, 0.2726, 0.4161], ["N", "4a", 0, 0.3201, 0.5238], ["N", "4a", 0, 0.3655, 0.6326], ["N", "4a", 0, 0.379, 0.1439]], "relaxed_in": "r²SCAN+rVV10", "starting_structure": "a measured one from the Crystallography Open Database"}, "ground_state": {"method": "r²SCAN+rVV10", "program": "dft", "energy_above_hull_meV_per_atom": 129, "magnetic_order": "none"}, "notes_on_the_results": {"notes": ["By Löwdin's projections, N1's p orbital along the axis of Vzz holds 1.19 electrons, and the two across it 1.34 each on average; N3's p orbital along the axis of Vzz holds 1.19 electrons, and the two across it 1.35 each on average; N4's p orbital along the axis of Vzz holds 1.22 electrons, and the two across it 1.37 each on average. These counts move charge from anions to cations, so they compare only between sites with like neighbours, and to about 0.03 electron. In our tests an imbalance of under 0.2 electron followed the gradient poorly.", "Where the asymmetry is near 1, Vzz's sign and axis say little.", "The remaining notes are on the crystal's structure and ground state.", "Its volume ends 5% smaller than in the measured structure from which it began. The calculation leaves out thermal and zero-point expansion."]}, "run_times": {"this_property": ["r²SCAN+rVV10 single point with electric field gradients (66 atoms, 96 k-points): 20 s on 16 vCPUs (AMD EPYC).", "r²SCAN+rVV10 single point (66 atoms, 96 k-points): 33 s on 16 vCPUs (AMD EPYC).", "Together these used 14 vCPU-minutes."]}}